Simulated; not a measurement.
{"formula": "Rb3PbCu2F9", "space_group": "P-3m1", "property": "band gap", "method": {"name": "HSE06, without phonons or spin–orbit coupling", "program": "dft", "known_error": "In our tests on 44 magnetic insulators of 3d metals, HSE06 missed the measured gap, mostly an edge of absorption, by 0.7 eV on average, and was usually too wide."}, "notes": ["Spin–orbit coupling, which is left out, may narrow this gap.", "In our tests on 186 insulators with lead, it took 0.3 eV off the gap in the median, and up to 1.4.", "HSE06's band edges were sought on its k-mesh, at points where the ground state's bands lie at or near their edges, and where its own levels pointed to a narrower gap. So a place that symmetry doesn't fix is usually taken from those bands, and is only rough.", "Excitations within a partly filled d shell can absorb light far below this gap.", "HSE06 with spin–orbit coupling isn't set up here for magnets.", "Coordinates of k are in the reciprocal axes of the conventional cell.", "The remaining notes are on the crystal's structure and ground state.", "Without a U, r²SCAN can turn an insulating oxide or halide with moments into a metal.", "r²SCAN can give a metal moments that are too large, or that the real one lacks, and can choose the wrong order."], "caution": "Some of these results are doubtful; see the notes after them.", "values": {"band_gap_eV": 2.61, "gap_type": "direct", "valence_top_at": "near k = (0.49, 0, 0.5)", "conduction_bottom_at": "near k = (0.49, 0, 0.5)", "least_direct_gap_eV": 2.61, "band_gap_with_spin_orbit_eV": null, "sizes_of_the_largest_moments_within_atomic_spheres_μB": {"Cu": 0.85}}, "structure": {"cell": {"a": 6.015, "c": 7.577}, "sites": [["Rb", "1a", 0, 0, 0], ["Rb", "2d", "1/3", "2/3", 0.313], ["Pb", "1b", 0, 0, 0.5], ["Cu", "2d", "1/3", "2/3", 0.854], ["F", "3e", 0.5, 0, 0], ["F", "6i", 0.1789, 0.8211, 0.6952]], "relaxed_in": "r²SCAN", "starting_structure": "a calculated one from the Alexandria database"}, "ground_state": {"method": "r²SCAN", "program": "dft", "energy_above_hull_meV_per_atom": 54, "band_gap_eV": 0.0, "band_gap_with_spin_orbit_eV": 0.0, "magnetic_order": "ferromagnetic"}, "notes_on_the_results": {"notes": ["Both edges belong to the minority spin.", "The conduction bands are as low at a point near k = (0.4, 0.2, 0.5), to within 0.01 eV.", "HSE06's state is the lower of two that were found with the d or f orbitals filled differently, by 80 meV per atom.", "The structure was relaxed as a metal's, since r²SCAN leaves it no gap.", "The remaining notes are on the crystal's structure and ground state.", "The Cu ions lie on a symmetry axis and, by a rough count from the net moment, may have their d level partly filled, and no run started from a Jahn–Teller distortion that alternates from ion to ion. So r²SCAN could have missed a gap that needs such a distortion, or an order of the orbitals or charges.", "The ground state's Fermi level lies about 0.8 eV below a gap of about 3.0 eV, with 2 holes between them for every 15 atoms."]}, "run_times": {"this_property": ["HSE06 single point with band energies (15 atoms, 100 k-points, bands at 6 k-points, spin-polarised): 8.1 min on 16 vCPUs (AMD EPYC).", "PBEsol+U single point, 6 runs (15 atoms, 18 k-points, spin-polarised): 6 to 15 s each on 4 vCPUs, summing to 74 s.", "PBEsol+U search for the lowest filling of the orbitals (15 atoms, 18 k-points, spin-polarised, light settings): 2.8 min on 4 vCPUs (AMD EPYC).", "HSE06 single point with band energies, 3 runs (15 atoms, 100 k-points, spin-polarised): from 2.2 min (bands at 6 k-points) to 2.8 min (bands at 20 k-points) on 32 vCPUs (Intel Xeon), summing to 7.5 min.", "Together these used 6.4 vCPU-hours."]}}